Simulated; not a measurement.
{"material": "Mg2Pb", "space_group": "Pnma (62)", "method": "Plane-wave PAW DFT in our DFT code, on a perfect, fully ordered crystal, which may really be disordered, or stable only at another pressure or temperature. The main method, r²SCAN, relaxed it at 0 K within its space group, and searched its primitive cell for a lower electronic or magnetic state. Its Fermi surface is in r²SCAN, PBEsol, LAK (the meta-GGA of Lebeda, Aschebrock and Kümmel), HSE06 and r²SCAN with spin–orbit coupling, all from that structure and any moments, with no further search. Spin–orbit coupling is left out unless it's named. The interpolated bands were cut into sheets at a row of energies, for a thermal mean at 295 K, and Chambers's formula was summed over the electrons' semiclassical orbits on them, without magnetic breakdown. Except in any section on phonons, the scattering isn't calculated. Every state is assumed to have either the same mean free path λ or the same relaxation time, whose size then cancels from the weak-field Hall coefficient. In r²SCAN, PBEsol, LAK, HSE06 and r²SCAN with spin–orbit coupling the sheets are the program's coarser ones, since the run with the usual ones failed. The Hall tensors for assumed scattering in r²SCAN, PBEsol, LAK, HSE06 and r²SCAN with spin–orbit coupling, at 295 K, and any bands' parts of them, come instead from further runs, in which our own code summed the weak-field limit of Chambers's formula over the sheets' triangles, with no orbits. Those sheets were cut at the usual accuracy, though in r²SCAN, PBEsol, LAK, HSE06 and r²SCAN with spin–orbit coupling without the program's optional refinement.", "definitions": "The Hall tensor R is that of E = (R B) × J, and is negative for electrons. Its mean is a third of its trace. The Hall density is 1/|eR|, from that mean, and counts the carriers only for a single round pocket. ρλ is the resistivity times an equal path, and its mean is that of the mean conductivity. The Hall mobility is the size of the mean R over the mean resistivity, so in an anisotropic metal it mixes directions. It's left out where the anisotropy is extreme, or puts it above the mobility for every choice of axes. The ballistic conductance is per area of the named plane. x lies along a, y in the plane of a and b, and z at right angles to both.", "tests": "Our tests, as shares of a Hall tensor's largest component (or of 0.5e-10 m³/C, if that is more), for assumed scattering: in the main method, finer meshes and sheets moved about 4,000 metals' tensors at 0 K by a median 0.3%, about one in 100 by over 10%, and the worst by 56%. Our own sum over the triangles stands in for the orbits where the usual sheets failed, where ρλ differs over tenfold between directions, or where the tensors at 0 and 295 K lie very far apart. In PBEsol, VASP with BoltzTraP2 repeated 131 cells of up to 8 atoms within a median 2.5% for equal paths and 5% for equal times, though a tenth were over about 20% off, and the worst 73%. The finer settings moved the mean transverse magnetoresistance at 100 T nm by a median 0.3% of itself and up to 20%, where it's over 0.001%. HSE06's k-mesh is twice as coarse as the others', and neither it nor the phonons' meshes were tested.", "lab_check": "Our Hall coefficients missed their lab check, which was fixed beforehand for equal paths. In 15 nonmagnetic compounds at room temperature, two of them silicides and none an aluminide, the main method's differed from the measured ones by a median 59%, with one sign wrong, and 5 of 14 elements' signs were wrong too. For equal times the compounds' differed by 57%, with no sign wrong. With the phonons' own scattering they differed by 39%, with no sign wrong, in the 14 that gave a value. Most of the measurements are of films or were read off figures, and three doubtful ones were left out. Other studies of three of our worst misses, which we looked for only afterwards, differ from those used by up to tenfold and lie nearer to ours, so these figures may overstate our errors up to twofold.", "series": ["Crystals in Pnma with 4+4 Mg and 4 X in the primitive cell: Hall coefficients"], "doubts": ["Some of these results are doubtful; see the notes after them."], "with_the_phonons'_scattering": "Its phonons weren't calculated, so its stability is unchecked too.", "Hall_coefficient_at_295_K_for_assumed_scattering_1e-10_m3_C": {"r²SCAN": {"equal_mean_free_paths": {"field along a": 1.24, "field along b": -12.7, "field along c": -0.567, "mean": -4.0}, "equal_relaxation_times": {"field along a": -3.59, "field along b": -19.9, "field along c": -5.81, "mean": -9.78}}, "PBEsol": {"equal_mean_free_paths": {"field along a": -1.26, "field along b": -10.4, "field along c": -2.63, "mean": -4.77}, "equal_relaxation_times": {"field along a": -4.23, "field along b": -14.1, "field along c": -6.06, "mean": -8.12}}, "LAK": {"equal_mean_free_paths": {"field along a": 0.016, "field along b": -11.1, "field along c": -0.844, "mean": -3.98}, "equal_relaxation_times": {"field along a": -3.12, "field along b": -15.1, "field along c": -4.77, "mean": -7.67}}, "HSE06": {"equal_mean_free_paths": {"field along a": 0.531, "field along b": -12.7, "field along c": -1.27, "mean": -4.47}, "equal_relaxation_times": {"field along a": -3.82, "field along b": -19.7, "field along c": -5.92, "mean": -9.82}}, "r²SCAN with spin–orbit coupling": {"equal_mean_free_paths": {"field along a": 0.849, "field along b": -17.4, "field along c": -5.91, "mean": -7.47}, "equal_relaxation_times": {"field along a": -7.29, "field along b": -21.7, "field along c": -11.6, "mean": -13.5}}}, "its_mean_for_equal_paths": {"sign": "All 5 methods with a value have it negative, though they share that assumption.", "range_across_methods_1e-10_m3_C": 3.49, "as_percent_of_their_mean_size": 71.0}, "from_that_mean": {"r²SCAN": {"sign": "as of electrons", "Hall_density_1e22_per_cm3": 1.56, "Hall_density_per_atom": 0.386, "Hall_mobility_for_each_nm_of_path_cm2_V_s": 1.37}, "PBEsol": {"sign": "as of electrons", "Hall_density_1e22_per_cm3": 1.31, "Hall_density_per_atom": 0.324, "Hall_mobility_for_each_nm_of_path_cm2_V_s": 2.05}, "LAK": {"sign": "as of electrons", "Hall_density_1e22_per_cm3": 1.57, "Hall_density_per_atom": 0.388, "Hall_mobility_for_each_nm_of_path_cm2_V_s": 1.58}, "HSE06": {"sign": "as of electrons", "Hall_density_1e22_per_cm3": 1.4, "Hall_density_per_atom": 0.345, "Hall_mobility_for_each_nm_of_path_cm2_V_s": 1.59}, "r²SCAN with spin–orbit coupling": {"sign": "as of electrons", "Hall_density_1e22_per_cm3": 0.835, "Hall_density_per_atom": 0.207, "Hall_mobility_for_each_nm_of_path_cm2_V_s": 2.41}}, "by_band_in_r²SCAN_for_equal_paths": {"about": "The bands near the Fermi level, upwards in energy, but for those with next to no part. Two that a screw axis sticks together on a face of the zone count as one.", "bands": [{"percent_of_the_conductivity": 0.1, "part_of_the_mean_Hall_coefficient_1e-10_m3_C": 0.201}, {"percent_of_the_conductivity": 4.3, "part_of_the_mean_Hall_coefficient_1e-10_m3_C": 2.18}, {"percent_of_the_conductivity": 45.9, "part_of_the_mean_Hall_coefficient_1e-10_m3_C": 6.84}, {"percent_of_the_conductivity": 49.8, "part_of_the_mean_Hall_coefficient_1e-10_m3_C": -13.2}]}, "magnetoresistance": {"about": "The rise of the resistivity in a field, in % and to no finer than 0.001, for equal paths. It depends only on the field times the path. A mean is over fields and currents along x, y and z. These values have no lab check.", "transverse_mean": {"r²SCAN": {"100 T nm": 3.1, "1000 T nm": 74.0}, "PBEsol": {"100 T nm": 3.6, "1000 T nm": 73.0}, "LAK": {"100 T nm": 3.3, "1000 T nm": 71.0}, "HSE06": {"100 T nm": 3.2, "1000 T nm": 73.0}, "r²SCAN with spin–orbit coupling": {"100 T nm": 2.2, "1000 T nm": 60.0}}, "longitudinal_mean": {"r²SCAN": {"100 T nm": 1.0, "1000 T nm": 9.8}, "PBEsol": {"100 T nm": 1.5, "1000 T nm": 14.0}, "LAK": {"100 T nm": 1.2, "1000 T nm": 12.0}, "HSE06": {"100 T nm": 1.1, "1000 T nm": 10.0}, "r²SCAN with spin–orbit coupling": {"100 T nm": 0.41, "1000 T nm": 5.2}}, "in_r²SCAN_at_100_T_nm": {"field along x": {"current along x": 0.65, "current along y": 3.3, "current along z": 5.1}, "field along y": {"current along x": 1.6, "current along y": 0.82, "current along z": 2.8}, "field along z": {"current along x": 2.8, "current along y": 3.1, "current along z": 1.5}}}, "Fermi_surface": {"r²SCAN": {"rho_lambda_1e-16_ohm_m2": {"along a": 28.3, "along b": 25.0, "along c": 36.5, "mean": 29.2}, "mean_speed_1e5_m_s": 7.45, "ballistic_conductance_1e15_S_m2": {"(001)": 0.215, "(100)": 0.252, "(010)": 0.269, "(110)": 0.278, "(101)": 0.244, "(011)": 0.269, "(111)": 0.273}}, "PBEsol": {"rho_lambda_1e-16_ohm_m2": {"along a": 23.2, "along b": 19.9, "along c": 28.3, "mean": 23.3}, "mean_speed_1e5_m_s": 7.44, "ballistic_conductance_1e15_S_m2": {"(001)": 0.274, "(100)": 0.313, "(010)": 0.341, "(110)": 0.346, "(101)": 0.304, "(011)": 0.339, "(111)": 0.342}}, "LAK": {"rho_lambda_1e-16_ohm_m2": {"along a": 24.5, "along b": 21.7, "along c": 30.9, "mean": 25.2}, "mean_speed_1e5_m_s": 7.87, "ballistic_conductance_1e15_S_m2": {"(001)": 0.253, "(100)": 0.293, "(010)": 0.312, "(110)": 0.32, "(101)": 0.283, "(011)": 0.312, "(111)": 0.316}}, "HSE06": {"rho_lambda_1e-16_ohm_m2": {"along a": 27.7, "along b": 23.9, "along c": 35.2, "mean": 28.2}, "mean_speed_1e5_m_s": 8.02, "ballistic_conductance_1e15_S_m2": {"(001)": 0.223, "(100)": 0.259, "(010)": 0.28, "(110)": 0.288, "(101)": 0.251, "(011)": 0.279, "(111)": 0.283}}, "r²SCAN with spin–orbit coupling": {"rho_lambda_1e-16_ohm_m2": {"along a": 28.5, "along b": 28.7, "along c": 37.2, "mean": 31.0}, "mean_speed_1e5_m_s": 7.24, "ballistic_conductance_1e15_S_m2": {"(001)": 0.215, "(100)": 0.249, "(010)": 0.25, "(110)": 0.255, "(101)": 0.24, "(011)": 0.246, "(111)": 0.249}}}, "at_0_K": {"Hall_coefficient_1e-10_m3_C": {"r²SCAN": {"equal_mean_free_paths": {"field along a": 0.849, "field along b": -12.2, "field along c": -1.31, "mean": -4.23}, "equal_relaxation_times": {"field along a": -3.59, "field along b": -20.1, "field along c": -5.9, "mean": -9.86}}}, "largest_change_of_a_component_with_finer_meshes_and_sheets_in_r²SCAN": {"equal_mean_free_paths": {"1e-10_m3_C": 0.029, "percent_of_the_largest_component": 0.2}, "equal_relaxation_times": {"1e-10_m3_C": 0.042, "percent_of_the_largest_component": 0.2}}}, "copper_calculated_likewise": {"Hall_coefficient_at_295_K_1e-10_m3_C": {"with_the_phonons'_scattering": {"r²SCAN": -0.399, "PBEsol": -0.389, "RPBE": -0.477}, "equal_mean_free_paths": {"r²SCAN": -0.357, "PBEsol": -0.358, "LAK": -0.35, "HSE06": -0.375}, "equal_relaxation_times": {"r²SCAN": -0.452, "PBEsol": -0.453, "LAK": -0.444, "HSE06": -0.472}}, "transverse_magnetoresistance_at_100_T_nm_percent": {"r²SCAN": 0.027, "PBEsol": 0.027, "LAK": 0.027, "HSE06": 0.028}}, "structure_in_r²SCAN": {"conventional_cell": {"lengths_A": [7.6289, 4.5064, 8.6343], "angles_deg": [90.0, 90.0, 90.0]}, "primitive_vectors_A": [[7.6289, 0.0, 0.0], [0.0, 4.5064, 0.0], [0.0, 0.0, 8.6343]], "fractional_sites": [["Mg", 0.042, 0.25, 0.1695], ["Mg", 0.458, 0.75, 0.6695], ["Mg", 0.958, 0.75, 0.8305], ["Mg", 0.542, 0.25, 0.3305], ["Mg", 0.1317, 0.25, 0.5545], ["Mg", 0.3683, 0.75, 0.0545], ["Mg", 0.8683, 0.75, 0.4455], ["Mg", 0.6317, 0.25, 0.9455], ["Pb", 0.2454, 0.25, 0.8684], ["Pb", 0.2546, 0.75, 0.3684], ["Pb", 0.7546, 0.75, 0.1316], ["Pb", 0.7454, 0.25, 0.6316]]}, "notes_on_the_results": {"doubts": ["For a field along at least one axis, the Hall coefficient's sign depends on the scattering.", "In r²SCAN its bands' parts of the mean Hall coefficient for equal paths nearly cancel, so unequal scattering could change even its sign."]}, "run_times": ["r²SCAN relaxation of the crystal, with a search for lower electronic states, in our DFT code (12 atoms): 331 s on 32 vCPUs (Intel Xeon).", "r²SCAN Fermi sheets at 295 K, with their orbits in a magnetic field, in our DFT code, in which at least one calculation stopped for want of memory: 41 s on 16 vCPUs (AMD EPYC).", "r²SCAN Fermi sheets at 295 K, with their orbits in a magnetic field, in our DFT code (12 atoms): 39 s on 16 vCPUs (AMD EPYC).", "r²SCAN Fermi sheets at 0 K, with their orbits in a magnetic field, in our DFT code, 2 runs (12 atoms): 23 to 85 s each on 16 vCPUs (AMD EPYC, Intel Xeon).", "PBEsol Fermi sheets at 295 K, with their orbits in a magnetic field, in our DFT code, in which at least one calculation stopped for want of memory: 46 s on 16 vCPUs (AMD EPYC).", "PBEsol Fermi sheets at 295 K, with their orbits in a magnetic field, in our DFT code (12 atoms): 136 s on 16 vCPUs (Intel Xeon).", "LAK Fermi sheets at 295 K, with their orbits in a magnetic field, in our DFT code, in which at least one calculation stopped for want of memory: 77 s on 16 vCPUs (Intel Xeon).", "LAK Fermi sheets at 295 K, with their orbits in a magnetic field, in our DFT code (12 atoms): 44 s on 16 vCPUs (AMD EPYC).", "HSE06 Fermi sheets at 295 K, with their orbits in a magnetic field, in our DFT code, in which at least one calculation stopped for want of memory: 61 s on 16 vCPUs (AMD EPYC).", "HSE06 Fermi sheets at 295 K, with their orbits in a magnetic field, in our DFT code (12 atoms): 66 s on 16 vCPUs (AMD EPYC).", "r²SCAN with spin–orbit coupling Fermi sheets at 295 K, with their orbits in a magnetic field, in our DFT code, in which at least one calculation stopped for want of memory: 254 s on 16 vCPUs (Intel Xeon).", "r²SCAN with spin–orbit coupling Fermi sheets at 295 K, with their orbits in a magnetic field, in our DFT code (12 atoms): 51 s on 16 vCPUs (AMD EPYC).", "r²SCAN Fermi sheets at 295 K, for the sum over their triangles, in our DFT code (12 atoms): 26 s on 16 vCPUs (AMD EPYC).", "PBEsol Fermi sheets at 295 K, for the sum over their triangles, in our DFT code (12 atoms): 49 s on 16 vCPUs (Intel Xeon).", "LAK Fermi sheets at 295 K, for the sum over their triangles, in our DFT code (12 atoms): 40 s on 16 vCPUs (AMD EPYC).", "HSE06 Fermi sheets at 295 K, for the sum over their triangles, in our DFT code (12 atoms): 105 s on 16 vCPUs (Intel Xeon).", "r²SCAN with spin–orbit coupling Fermi sheets at 295 K, for the sum over their triangles, in our DFT code (12 atoms): 74 s on 16 vCPUs (AMD EPYC)."]}